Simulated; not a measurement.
{"formula": "Ni8GaAs2", "space_group": "Immm", "property": "Bader charges", "method": {"name": "r²SCAN, with Bader's analysis of the density", "program": "our DFT code", "known_error": "In our tests on over 100 crystals, our DFT code's and VASP's mean charges of an element differed by 0.01 e in the median, and by about 0.3 e at most, in perchlorates, where our DFT code's match a calculation with all the electrons."}, "notes": ["Sites are numbered by element in the order of the structure's list, and are given only where an element's atoms differ by 0.05 e or more.", "A Bader charge is not an oxidation state: in a salt it's usually smaller, and in an alloy it also counts how the atoms share the space.", "Our own script averages the atoms' charges, and gives any maximum of the density on a bond between two like atoms of a non-metal or metalloid to those atoms.", "Electrons between the atoms, as in an electride, count as an atom's unless the density has a maximum there."], "values": {"mean_charges_e": {"Ni": 0.0, "Ga": 0.42, "As": -0.21}, "charges_of_unlike_sites_e": {"Ni1": 0.02, "Ni2": -0.05, "Ni3": 0.02}, "mean_basin_volumes_Å3": {"Ni": 11.0, "Ga": 11.2, "As": 14.3}}, "structure": {"cell": {"a": 3.615, "b": 6.503, "c": 10.886}, "sites": [["Ni", "4g", 0, 0.2884, 0], ["Ni", "4i", 0, 0, 0.1512], ["Ni", "8l", 0, 0.2331, 0.3343], ["Ga", "2b", 0, 0.5, 0.5], ["As", "4j", 0.5, 0, 0.3242]], "relaxed_in": "r²SCAN", "starting_structure": "a calculated one from the Alexandria database"}, "ground_state": {"method": "r²SCAN", "program": "our DFT code", "energy_above_hull_meV_per_atom": 36, "magnetic_order": "none"}, "run_times": {"this_property": ["Our DFT code, r²SCAN single point with Bader charges (11 atoms, 768 k-points): 58 s on 4 vCPUs (AMD EPYC)."]}}